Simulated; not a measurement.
{"formula": "VCo4Ge2", "space_group": "R-3m", "property": "plasma frequency and Fermi velocity", "method": {"name": "r²SCAN", "program": "The DFT code and BoltzTraP2 26.3.1", "known_error": "In our tests on 28 metals, its plasma frequencies missed the measured ones by 13% in the median and were mostly too high, most of all in the magnets Fe and FeSn, at 1.7 and 2.6 times the measured."}, "notes": ["BoltzTraP2 interpolated the bands from 834 irreducible k-points. The sums over the Fermi surface are at 300 K, without spin–orbit coupling, averaged over magnetic domains. The plasma frequency is Drude's, unscreened. All electrons are taken to have one mean free path λ, which isn't calculated. Correlations that make electrons heavier are left out.", "These are the figures of the magnetic order that is given, and can change much with that order.", "The remaining notes are on the crystal's structure and ground state.", "r²SCAN puts the magnetic metals Cr, Fe and Co too low in energy beside many of their compounds, so one that has been made can seem unstable, most of all where that element is among its competing phases.", "r²SCAN can give a metal moments that are too large, or that the real one lacks, and can choose the wrong order."], "caution": "The crystal's structure or ground state is in some doubt; see the notes after the results.", "values": {"plasma_frequency_eV": 2.41, "rms_fermi_velocity_1e5_m_per_s": 2.34, "resistivity_times_mean_free_path_1e-16_ohm_m2": 22.5, "lowest_plasma_frequency_eV": 2.04, "highest_plasma_frequency_eV": 2.58, "resistivity_times_mean_free_path_along_best_axis_1e-16_ohm_m2": 20.1, "resistivity_times_mean_free_path_along_worst_axis_1e-16_ohm_m2": 29.4}, "structure": {"cell": {"a": 3.953, "c": 19.358}, "sites": [["V", "3a", 0, 0, 0], ["Co", "6c", 0, 0, 0.1233], ["Co", "6c", 0, 0, 0.3726], ["Ge", "6c", 0, 0, 0.2448]], "relaxed_in": "r²SCAN", "starting_structure": "a calculated one from the Alexandria database"}, "ground_state": {"method": "r²SCAN", "program": "dft", "energy_above_hull_meV_per_atom": 143, "magnetic_order": "antiferromagnetic"}, "notes_on_the_results": {"notes": ["The plasma frequency is 2.58 eV in the ab plane and 2.04 along c, with a root mean square of 2.41. On their own k-mesh, these sums have 0.51 states per eV and atom at the Fermi level.", "The resistivity times λ is 20.1 × 10⁻¹⁶ Ω m² in the ab plane and 29.4 along c, with a harmonic mean of 22.5.", "The remaining notes are on the crystal's structure and ground state.", "In its magnetic order, a distortion strains the crystal by up to 2.7% and shifts atoms by up to 0.03 Å, which is averaged out in the structure that is given."]}, "run_times": {"this_property": ["r²SCAN single point with band energies, 6 runs (14 atoms, 504 k-points, spin-polarised): from 28 s (bands at 113 k-points) to 93 s (bands at 320 k-points) on 16 vCPUs, summing to 5.3 min.", "BoltzTraP2, band interpolation and Boltzmann transport, 3 runs (14 atoms, 16 bands): from 5 s (113 irreducible k-points) to 8 s (834 irreducible k-points) on 4 vCPUs (AMD EPYC), summing to 18 s.", "Together these used 86 vCPU-minutes."]}}